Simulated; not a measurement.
{"formula": "In4Te3", "space_group": "Pnnm", "property": "vacancy", "of": {"defect": "Te vacancy", "site": ["Te", "4g", 0.3628, 0.7758, 0], "charge": 0}, "method": {"name": "r²SCAN+rVV10 supercell, relaxed in a fixed cell", "program": "dft", "known_error": "In 25 pure metals the vacancy's energy was 0.3 eV from the measured one on average and up to 1.1 eV off, and five vacancies other than O's in compounds with a gap were 0.2 to 1.1 eV too low; no alloy or metallic compound was checked, and of magnetic compounds only two oxides, whose O vacancies were 0.3 and 0.9 eV too high."}, "notes": ["It is in a supercell of 84 atoms that repeats every 12.8 Å.", "In the compound the chemical potential of Te is at most its element's, and wherever it is lower, the vacancy costs less by as much.", "Only the neutral defect was calculated, though in a crystal with a gap a charged one may cost less.", "An element's sites are numbered in the order in which the structure lists them.", "The values leave out spin–orbit coupling."], "caution": "The crystal's structure or ground state is in some doubt; see the notes after the results.", "structure": {"cell": {"a": 12.838, "b": 15.713, "c": 4.454}, "sites": [["In", "4g", 0.0257, 0.1852, 0], ["In", "4g", 0.1063, 0.4292, 0], ["In", "4g", 0.1456, 0.0375, 0], ["In", "4g", 0.1554, 0.7145, 0], ["Te", "4g", 0.3525, 0.4241, 0], ["Te", "4g", 0.3598, 0.0961, 0], ["Te", "4g", 0.3628, 0.7758, 0]], "relaxed_in": "r²SCAN+rVV10", "starting_structure": "a measured one from the Crystallography Open Database"}, "values": {"formation_energy_with_its_atom_put_in_its_element_eV": 1.98, "the_same_with_no_atom_moved_eV": 2.74, "element_as": "trigonal Te (space group P3_121)", "change_of_net_moment_muB": 0.0}, "ground_state": {"method": "r²SCAN+rVV10", "program": "dft", "energy_above_hull_meV_per_atom": 0, "magnetic_order": "none"}, "notes_on_the_results": {"notes": ["Of the sites that DFT relaxed, the cheapest is Te3. The energy with no atom moved is rough, since it adds the gain by relaxing as found on the relaxation's coarser k-points.", "Relaxing moves the nearest atoms: 5 In by between 0.85 Å inwards and 0.47 Å outwards. The distances that shorten by 0.4 Å or more, to under 3.6 Å, are 2 In–Te from 3.58 to 3.10 Å, 1 In–In from 4.45 to 3.39 Å and 2 In–In from 5.07 to 3.60 Å.", "The crystal's gap in r²SCAN+rVV10 is 0.33 eV, and the vacancy leaves no level deep in it, and no free electrons or holes. Its filled levels lie in the valence band or near it, so any electrons that it frees lie that low, which doesn't rule out a deep donor.", "The final run's finer k-points raised the vacancy's energy by 0.08 eV, which is included. A learned potential (PET-OMat) gave DFT its first guesses. It also pushed the atoms around this vacancy to look for other minima, and found two low ones. None of those led DFT to a clearly lower form. From the undistorted crystal, DFT reached the same energy. Also relaxed: Te3 from a pushed guess, 0.05 eV higher (its largest move is In's 0.88 Å and its shortest new contact is In–Te at 3.06 Å); Te1, 0.17 eV higher (its largest move is In's 0.68 Å and its shortest new contact is In–In at 3.17 Å); Te2 from a pushed guess, 0.19 eV higher (its largest move is In's 0.77 Å and its shortest new contact is In–In at 3.06 Å); Te2 from its first guess, 0.31 eV higher.", "The remaining notes are on the crystal's structure and ground state.", "The ground state's band edges weren't searched for again with spin–orbit coupling, so its gap with that may be too wide.", "In r²SCAN+rVV10, a gap as narrow as this crystal's is often half the real one, or less."]}, "run_times": {"this_property": ["The learned potential PET-OMat, relaxations of a supercell with a vacancy (83 atoms, 3 defect positions): 2.1 min on 16 vCPUs (AMD EPYC).", "r²SCAN+rVV10 relaxation in a fixed cell, 11 runs (4 k-points): from 81 s (84 atoms, 6 steps) to 2.6 min (83 atoms, 10 steps) on 16 vCPUs (AMD EPYC), summing to 21 min.", "r²SCAN+rVV10 single point, 29 runs: from 20 s (28 atoms, 81 k-points) to 4.6 min (83 atoms, 4 k-points, spin-polarised) on 16 vCPUs, summing to 47 min.", "Together these used 19 vCPU-hours.", "Its runs, timed or not, include those on the perfect crystal, but not any shared ones behind its element's energy."]}}